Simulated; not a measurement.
{"formula": "C4H10CaN2O5", "space_group": "P-1", "property": "electric field gradients and quadrupole couplings", "method": {"name": "r²SCAN+rVV10", "program": "dft", "known_error": "In our tests on 74 crystals, 83 quadrupole couplings of various elements lay typically 10% from the measured ones, and within 25% four times in five, though small ones can be far off."}, "notes": ["The gradients are for atoms at rest. Vzz is the tensor's principal value of largest size. A coupling is the size of eQVzz/h, for the isotope's tabulated quadrupole moment Q (Stone, IAEA, INDC(NDS)-0833, 2021). A site's number counts its element's sites in the structure's order.", "Our tests had no ²H, and no ¹⁴N in a molecule. Where water or a CH₃, NH₃ or NH₄ group turns, a measured coupling is an average, and can be far smaller.", "The remaining notes are on the crystal's structure and ground state.", "The gap in r²SCAN+rVV10 is typically 20 to 30% too narrow, by our tests."], "caution": "Some of these results are doubtful; see the notes after them.", "structure": {"cell": {"a": 6.417, "b": 7.662, "c": 8.013, "alpha": 79.03, "beta": 80.83, "gamma": 72.04}, "sites": [["Ca", "2i", 0.1861, 0.1227, 0.0542], ["C", "2i", 0.015, 0.815, 0.3429], ["C", "2i", 0.2055, 0.8171, 0.4339], ["C", "2i", 0.3928, 0.7367, 0.8728], ["C", "2i", 0.4149, 0.3907, 0.225], ["O", "2i", -0.0034, 0.1083, 0.8104], ["O", "2i", 0.1173, 0.2693, 0.5716], ["O", "2i", 0.208, 0.7055, 0.8827], ["O", "2i", 0.2614, 0.3533, 0.8231], ["O", "2i", 0.4274, 0.8649, 0.9315], ["N", "2i", 0.1971, 0.3823, 0.2026], ["N", "2i", 0.3203, 0.951, 0.3446], ["H", "2i", 0.1195, 0.5019, 0.1305], ["H", "2i", 0.1084, 0.3767, 0.3199], ["H", "2i", 0.1426, 0.839, 0.5657], ["H", "2i", 0.2089, 0.343, 0.7166], ["H", "2i", 0.24, 0.4845, 0.8299], ["H", "2i", 0.3159, 0.6751, 0.4431], ["H", "2i", 0.3104, 0.0477, 0.4187], ["H", "2i", 0.4302, 0.5317, 0.1921], ["H", "2i", 0.4426, 0.3471, 0.3601], ["H", "2i", 0.4817, 0.8878, 0.3123]], "relaxed_in": "r²SCAN+rVV10", "starting_structure": "a measured one from the Crystallography Open Database"}, "values": {"sites": {"Ca": {"Vzz_1e21_V_per_m2": -1.65, "asymmetry": 0.91, "isotope": "43Ca", "quadrupole_coupling_size_MHz": 1.62, "highest_NQR_line_MHz": 0.317}, "C1": {"Vzz_1e21_V_per_m2": 4.08, "asymmetry": 0.39}, "C2": {"Vzz_1e21_V_per_m2": 2.02, "asymmetry": 0.3}, "C3": {"Vzz_1e21_V_per_m2": 4.08, "asymmetry": 0.41}, "C4": {"Vzz_1e21_V_per_m2": 2.0, "asymmetry": 0.35}, "O1": {"Vzz_1e21_V_per_m2": -12.8, "asymmetry": 0.57, "isotope": "17O", "quadrupole_coupling_size_MHz": 7.95, "highest_NQR_line_MHz": 2.26}, "O2": {"Vzz_1e21_V_per_m2": -12.3, "asymmetry": 0.56, "isotope": "17O", "quadrupole_coupling_size_MHz": 7.62, "highest_NQR_line_MHz": 2.17}, "O3": {"Vzz_1e21_V_per_m2": -12.1, "asymmetry": 0.7, "isotope": "17O", "quadrupole_coupling_size_MHz": 7.5, "highest_NQR_line_MHz": 2.09}, "O4": {"Vzz_1e21_V_per_m2": -12.1, "asymmetry": 0.91, "isotope": "17O", "quadrupole_coupling_size_MHz": 7.51, "highest_NQR_line_MHz": 2.01}, "O5": {"Vzz_1e21_V_per_m2": -12.8, "asymmetry": 0.57, "isotope": "17O", "quadrupole_coupling_size_MHz": 7.9, "highest_NQR_line_MHz": 2.24}, "N1": {"Vzz_1e21_V_per_m2": -8.63, "asymmetry": 0.36, "Vzz_axis": "at 66° to the line to its nearest atom, an H", "isotope": "14N", "quadrupole_coupling_size_MHz": 4.27, "highest_NQR_line_MHz": 3.59}, "N2": {"Vzz_1e21_V_per_m2": -9.06, "asymmetry": 0.31, "Vzz_axis": "at 70° to the line to its nearest atom, an H", "isotope": "14N", "quadrupole_coupling_size_MHz": 4.48, "highest_NQR_line_MHz": 3.7}, "H1": {"Vzz_1e21_V_per_m2": 3.56, "asymmetry": 0.12, "isotope": "2H", "quadrupole_coupling_size_MHz": 0.246, "highest_NQR_line_MHz": 0.192}, "H2": {"Vzz_1e21_V_per_m2": 3.29, "asymmetry": 0.14, "isotope": "2H", "quadrupole_coupling_size_MHz": 0.227, "highest_NQR_line_MHz": 0.178}, "H3": {"Vzz_1e21_V_per_m2": 2.68, "asymmetry": 0.07, "isotope": "2H", "quadrupole_coupling_size_MHz": 0.185, "highest_NQR_line_MHz": 0.142}, "H4": {"Vzz_1e21_V_per_m2": 2.96, "asymmetry": 0.11, "isotope": "2H", "quadrupole_coupling_size_MHz": 0.204, "highest_NQR_line_MHz": 0.159}, "H5": {"Vzz_1e21_V_per_m2": 3.26, "asymmetry": 0.09, "isotope": "2H", "quadrupole_coupling_size_MHz": 0.225, "highest_NQR_line_MHz": 0.174}, "H6": {"Vzz_1e21_V_per_m2": 2.7, "asymmetry": 0.06, "isotope": "2H", "quadrupole_coupling_size_MHz": 0.187, "highest_NQR_line_MHz": 0.143}, "H7": {"Vzz_1e21_V_per_m2": 3.51, "asymmetry": 0.15, "isotope": "2H", "quadrupole_coupling_size_MHz": 0.243, "highest_NQR_line_MHz": 0.191}, "H8": {"Vzz_1e21_V_per_m2": 2.64, "asymmetry": 0.07, "isotope": "2H", "quadrupole_coupling_size_MHz": 0.182, "highest_NQR_line_MHz": 0.14}, "H9": {"Vzz_1e21_V_per_m2": 2.69, "asymmetry": 0.05, "isotope": "2H", "quadrupole_coupling_size_MHz": 0.186, "highest_NQR_line_MHz": 0.142}, "H10": {"Vzz_1e21_V_per_m2": 3.61, "asymmetry": 0.14, "isotope": "2H", "quadrupole_coupling_size_MHz": 0.249, "highest_NQR_line_MHz": 0.196}}}, "ground_state": {"method": "r²SCAN+rVV10", "program": "dft", "energy_above_hull_meV_per_atom": 86, "magnetic_order": "none"}, "notes_on_the_results": {"notes": ["By Löwdin's projections, N1's p orbital along the axis of Vzz holds 1.71 electrons, and the two across it 1.26 each on average; N2's p orbital along the axis of Vzz holds 1.73 electrons, and the two across it 1.25 each on average. These counts move charge from anions to cations, so they compare only between sites with like neighbours, and to about 0.03 electron. In our tests such counts followed large changes of a gradient, but not always those of about 10%.", "Where the asymmetry is near 1, Vzz's sign and axis say little.", "The remaining notes are on the crystal's structure and ground state.", "Its volume ends 7% smaller than in the measured structure from which it began. The calculation leaves out thermal and zero-point expansion."]}, "run_times": {"this_property": ["r²SCAN+rVV10 single point with electric field gradients (44 atoms, 120 k-points): 18 s on 16 vCPUs (AMD EPYC).", "r²SCAN+rVV10 single point (44 atoms, 120 k-points): 26 s on 16 vCPUs (AMD EPYC).", "Together these used 12 vCPU-minutes."]}}